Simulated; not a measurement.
{"formula": "Sr2Cu2TeSeF2", "space_group": "P4mm", "property": "Bader charges", "method": {"name": "r²SCAN, with Bader's analysis of the density", "program": "our DFT code", "known_error": "In our tests on over 100 crystals, our DFT code's and VASP's mean charges of an element differed by 0.01 e in the median, and by about 0.3 e at most, in perchlorates, where our DFT code's match a calculation with all the electrons."}, "notes": ["A Bader charge is not an oxidation state: in a salt it's usually smaller, and in an alloy it also counts how the atoms share the space.", "Our own script averages the atoms' charges, and gives any maximum of the density on a bond between two like atoms of a non-metal or metalloid to those atoms.", "The values leave out spin–orbit coupling.", "The remaining notes are on the crystal's structure and ground state.", "r²SCAN puts Cu's and Ag's filled d levels too high, so such a compound's gap is typically 0.6 to 1.1 eV too narrow, and can close.", "With spin–orbit coupling a gap in r²SCAN is usually too narrow, so it needn't be nearer the real one than the gap without."], "values": {"mean_charges_e": {"Sr": 1.61, "Cu": 0.28, "Te": -0.96, "Se": -1.08, "F": -0.87}, "mean_basin_volumes_Å3": {"Sr": 17.3, "Cu": 14.4, "Te": 35.1, "Se": 28.3, "F": 14.2}}, "structure": {"cell": {"a": 4.143, "c": 9.048}, "sites": [["Sr", "1a", 0, 0, 0], ["Sr", "1b", 0.5, 0.5, 0.3057], ["Cu", "2c", 0.5, 0, 0.6789], ["Te", "1a", 0, 0, 0.4965], ["Se", "1b", 0.5, 0.5, 0.8386], ["F", "2c", 0.5, 0, 0.1547]], "relaxed_in": "r²SCAN", "starting_structure": "a calculated one from the Open Quantum Materials Database"}, "ground_state": {"method": "r²SCAN", "program": "our DFT code", "energy_above_hull_meV_per_atom": 31, "magnetic_order": "none"}, "run_times": {"this_property": ["Our DFT code, r²SCAN single point with Bader charges (8 atoms, 256 k-points): 15 s on 4 vCPUs (AMD EPYC)."]}}